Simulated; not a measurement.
{"film": "amorphous InGaZnO₄ of low density (5.53 g/cm³)", "defect": "one or two trapped holes", "series": "Trapped holes in amorphous InGaZnO₄ of low density (5.53 g/cm³), from site to site", "method": "Plane-wave PAW DFT in our DFT code, at the one k-point (¼, ¼, ¼) and at the film's own fixed lattice. r²SCAN found the structures, with the middle of a smooth cutoff at 330 eV in the searches and then at 540 eV. HSE06, DD-PBE0 and HISS are single points at those structures, at 510 eV. DD-PBE0 has 1/ε∞ = 0.292 of exact exchange, by the film's calculated ε∞, and HISS is a double range-separated hybrid. An even number of electrons was relaxed without spin, and then tested for a lower magnetic state in r²SCAN, but not in the hybrids. \"HSE06, relaxed\" is no single point, but has each structure converged again in HSE06. At each charge DFT relaxed starting structures about the site. Where a first round of those gave a form of the wanted sort, with an even number of electrons, a learned potential proposed more. The lowest form of that sort was taken, which needn't be the lowest in the cell. Where hops were searched, it then settled, step by step, into any lower minimum that it reaches with its charge kept, either over less than 0.2 eV or, if that minimum is no hop away, by a way no higher than its lowest hop. The film wasn't annealed about it. No atom comes or goes, and charge 0 is the perfect film. At +2 two O are bonded, as a peroxide. The first starts lay within about 3.5 Å of the chosen O, and were followed wherever they relaxed to. At +1 one hole is trapped, within 4.2 Å of the chosen O, and may lie on other atoms. A single hole counts as trapped if two atoms have at least 0.45 of its spin in r²SCAN, by Hirshfeld's moments. r²SCAN tends to spread a hole, and to distort the film too little about it. It may find none where a hybrid would, and the hybrids' single points may bind one too weakly. That, or a missed form, would make the correlation energy U too low. So a hole was also relaxed in HSE06 directly, with the metals pushed back from one O near the defect, and the spin set there. It began from r²SCAN's lowest minimum, or from the form with no hole, and r²SCAN's starts may include its result. In \"HSE06, relaxed\", levels and comparisons between sites take the lower of the two forms, unless that hole went over 4.2 Å away. Where it's over 0.1 eV the lower, those comparisons leave out the other methods' values that involve this charge, as a film's means always do. They leave out those values in every method where HSE06's hole didn't stay at the defect, and r²SCAN's lies over 0.2 eV above one that spread or went elsewhere. A formation energy has the Fermi level at the same method's conduction edge and has Kumagai and Oba's correction for a charge's images. A level (q/q′) is the Fermi level at which those charges' lowest forms tie. Unless they say otherwise, levels are counted from the same method's conduction edge in the perfect cell, with its atoms at rest, so a positive one is in the band. The valence edge is that cell's highest filled level, and a level under it means that the holes would rather be in the band. Two charges' forms may lie at different places, and what is calculated from both then includes the energy of that move. The edges are from a 2×2×2 mesh through Γ. Electrons that spread over more than a quarter of the atoms are the band's, and give no value. Atoms' charges and spins, lengths and harmonic wavenumbers are r²SCAN's, the last with all but the defect's own atoms held. A free energy adds the ideal gases, those atoms' modes and an O₂'s spin states, less the chosen O's three modes for each O of the film that those atoms include or replace, and no other change in the film's vibrations or edges. To see whether the glass itself had relaxed, each of r²SCAN's forms was undone and relaxed, which can miss a gain. A form one hop away wasn't, and may include one. It's the end of a hop that was recorded, and others may end lower. In, Ga and Zn count as bonded to O, F or N within 2.65, 2.35 and 2.5 Å, and to Cl within 0.35 more. Two anions are bonded within 2.1 Å, or 2.3 with Cl. A metal's count of O leaves out an added O₂. Its bond to O is broken or made if it passes that length by 0.15 Å on both sides. Coordinates are in Å from the middle of the defect's anions, or from the O that has most of a lone hole, as are a form's distances to the chosen site and to other forms. The film's change leaves out any atom that is added or taken out, with its bonds.", "film's_making": "The film is modelled by 8 cubic, periodic and stoichiometric cells of 168 atoms, with no surface and no hydrogen of their own. A learned potential cooled each from a melt, at 10 K/ps from 1,900 to 700 K, in a swollen box that it then released, which left it less dense, with wider voids. r²SCAN relaxed the cells to zero pressure, though a cube keeps a shear stress of about 1 GPa, and aged them: it put a vacancy (neutral, and +2) or a proton at each O, or a hydride beside each metal atom, relaxed, undid that and relaxed again, and kept any form that was over 0.04 eV lower with no O–O or metal–metal bond. A wider search can still find lower ones. A sputtered or ALD film isn't made so, and its structure may differ.", "known_errors": "At 30 sites of ten such defects in three compositions, r²SCAN's search was repeated with up to twice the starts and other random shakes. Of their 55 forms, 51 kept their energy within 0.05 eV. The other four differed by 0.3 to 0.5 eV (20 to 35% of r²SCAN's mean gap), two each way, so a search can miss a lower form. In cells four times as large, relaxed again in r²SCAN at the lower cutoff and with no new search, 55 formation energies moved by 0.13 eV, and 39 levels by 0.12 (root mean squares; both about 9% of that gap). Those of charged added O, of two holes and of two trapped electrons moved by up to 0.5. One lone hole spread further there. At the same structures, 16 r²SCAN levels differed in VASP by 0.04 eV, and 47 formation energies by 0.08 (root mean squares; 3 and 6% of that gap). From each method's conduction edge, 27 two-electron levels of added O, and of N, F or Cl in an O's place, lay on average 0.60 eV higher in r²SCAN than in the RPA with G₀W₀'s edge, and 0.42 higher in HSE06 (20 and 14% of G₀W₀'s gap). DD-PBE0's and HISS's differed from the RPA's by 2 and 4% of it (root mean squares).", "lab_check": "No energy or level of this defect in an amorphous film was compared with a measurement, so those and their trends with composition are unchecked. We found no sound measured energy of a peroxide of In, Ga or Zn. In crystals, the enthalpies of making Li₂O₂, SrO₂ and BaO₂ from their metals' oxides and O₂ were compared with measured ones, at 298 K and with r²SCAN's harmonic modes. HSE06's were too high by 0.29 eV for each added O (a root mean square; 49% of their size), which misses our bar of 0.2 eV, DD-PBE0's by 49%, HISS's by 41% and r²SCAN's by 27%. HSE06's changes between metals were off by 17% of the measured changes, within our bar of 50%. In crystalline β-Ga₂O₃ a spin resonance is put down to a hole that traps itself on one O, though that is disputed. r²SCAN's search found none there, which is a miss. HSE06's direct relaxation was added after that, and so doesn't count, but traps one, with its level 0.14 eV (3% of the gap) over the valence edge. HSE06's gap of amorphous InGaZnO₄ is 21% under measured ones, and DD-PBE0's and HISS's are 8 to 9% over.", "cell": {"atoms": "In24 Ga24 Zn24 O96", "side_Å": 13.14, "film's_density_g/cm³": 5.53}, "site": "cell 7, site 154, an O that was chosen for having the largest share of its cell's highest filled level in r²SCAN", "that_O_in_the_perfect_film": {"its_metals_(and_how_many_O_each_has)": "Ga at 1.83 Å (5 O), Zn at 1.90 Å (4 O), Zn at 1.91 Å (4 O)", "Bader_charge_e": -1.29, "electron's_potential_energy_over_the_mean_at_O_eV": 0.47, "atoms_within_3.5_Å_of_it_xyz": "O 0.00 0.00 0.00; Ga 0.68 -1.61 -0.54; Zn -1.28 1.36 -0.38; Zn 1.43 1.23 0.29; O -0.55 -2.61 0.74; O 0.39 2.71 -0.62; O 1.80 -1.10 -1.98; O 2.35 -1.82 0.50; O -2.61 1.61 1.04; O -1.55 -0.52 2.96; O -0.20 -2.93 -1.67; O 1.68 2.41 1.82; Ga -1.25 -2.17 2.40"}, "cell's_gap_eV": {"r²SCAN": 1.52, "HSE06": 2.67, "DD-PBE0": 3.78, "HISS": 3.57, "HSE06, relaxed": 2.71}, "calculated_static_permittivity_in_the_correction": 11.0, "charges": [{"charge": "+2", "starting_structures": "45, of which 5 shared their charge with a band, or had no bond to hold it", "it_is": "a peroxide ion", "bonds": ["O–O at 1.527 Å"], "its_anions": [{"atom": "O", "its_metals_(and_how_many_O_each_has)": "Zn at 1.99 Å (4 O), Ga at 2.16 Å (5 O), In at 2.37 Å (6 O)", "Bader_charge_e": -0.71}, {"atom": "O", "its_metals_(and_how_many_O_each_has)": "Ga at 1.89 Å (5 O), Zn at 2.05 Å (4 O)", "Bader_charge_e": -0.72}], "from_the_chosen_site_Å": 1.98, "film's_change": {"furthest_move": "O by 1.30 Å", "move_over_0.5_Å": "3 O and 2 Zn", "bonds_broken": "1 Ga–O and 2 Zn–O", "bonds_made": "1 In–O and 1 Zn–O"}, "atoms_within_3.5_Å_xyz": "O 0.53 -0.35 -0.42; O -0.53 0.35 0.43; Ga -0.47 -1.38 1.19; Zn -0.11 -0.29 -2.31; Zn 0.35 1.67 1.71; O 1.12 -1.17 2.08; In 2.64 -0.46 0.64; O 2.17 1.64 1.12; O -1.08 -2.75 0.12; O -0.73 1.55 -2.63; O -0.83 3.06 0.92; In -1.03 3.00 -1.17; O -1.99 -1.77 2.21", "its_own_atoms'_wavenumbers_cm⁻¹": [809, 485, 476, 342, 228, 179], "formation_energy_eV": {"r²SCAN": 3.58, "HSE06": 4.08, "DD-PBE0": 5.04, "HISS": 4.97, "HSE06, relaxed": 4.16}, "of_which_the_images'_correction_in_r²SCAN_eV": 0.42}, {"charge": "+1", "starting_structures": "11, of which 7 spread the hole over many atoms", "atoms_with_at_least_0.1_of_the_hole's_spin": [{"atom": "O", "its_metals_(and_how_many_O_each_has)": "Ga at 1.87 Å (5 O), Zn at 1.90 Å (4 O), Zn at 1.92 Å (4 O)", "Bader_charge_e": -1.09, "spin": 0.35}, {"atom": "O", "its_metals_(and_how_many_O_each_has)": "Zn at 1.89 Å (4 O), Ga at 1.92 Å (5 O), In at 2.20 Å (6 O)", "Bader_charge_e": -1.16, "spin": 0.26, "from_the_first_Å": 2.64}], "from_the_chosen_site_Å": 0.3, "film's_change": {"furthest_move": "Zn by 0.70 Å", "move_over_0.5_Å": "1 Zn and 1 O", "bonds_broken": "1 Ga–O and 1 Zn–O", "bonds_made": "1 In–O and 1 Zn–O"}, "atoms_within_3.5_Å_xyz": "O 0.00 0.00 0.00; Ga 0.64 -1.73 -0.26; Zn 1.41 1.16 0.51; Zn -1.36 1.34 -0.16; O 1.70 -1.07 -1.71; O 0.34 2.63 -0.38; O -0.78 -2.40 0.93; O 2.23 -1.71 0.77; O -2.61 1.45 1.31; O -1.97 2.08 -1.82; O 3.22 1.14 -0.17; O -0.05 -3.20 -1.26; O 1.67 2.32 2.02", "formation_energy_eV": {"r²SCAN": 1.51, "HSE06": 2.19, "DD-PBE0": 2.73, "HISS": 2.77, "HSE06, relaxed": 2.06}, "of_which_the_images'_correction_in_r²SCAN_eV": 0.09, "the_hole_as_it_relaxed_in_HSE06_directly,_with_that_method's_lengths_and_spins": {"atoms_with_at_least_0.1_of_the_hole's_spin": [{"atom": "O", "its_metals_(and_how_many_O_each_has)": "Zn at 1.95 Å (4 O), Ga at 2.02 Å (5 O), In at 2.31 Å (6 O)", "spin": 0.73}, {"atom": "O", "its_metals_(and_how_many_O_each_has)": "Ga at 1.82 Å (5 O), Zn at 1.93 Å (4 O), Zn at 1.93 Å (4 O)", "spin": 0.19, "from_the_first_Å": 2.46}], "from_the_chosen_site_Å": 2.83, "from_the_other_charges'_forms_Å": {"+2": 0.9}, "film's_change": {"furthest_move": "Zn by 0.73 Å", "move_over_0.5_Å": "1 Zn and 2 O", "bonds_broken": "1 Ga–O and 2 Zn–O", "bonds_made": "1 In–O and 1 Zn–O"}, "formation_energy_eV": {"HSE06, relaxed": 2.06}}}], "between_the_charges'_forms_in_r²SCAN_Å": {"+2 and +1": 1.8}, "levels_from_the_conduction_edge_eV": {"(+2/0)": {"r²SCAN": -1.79, "HSE06": -2.04, "DD-PBE0": -2.52, "HISS": -2.48, "HSE06, relaxed": -2.08}, "(+2/+1)": {"r²SCAN": -2.07, "HSE06": -1.89, "DD-PBE0": -2.31, "HISS": -2.2, "HSE06, relaxed": -2.1}, "(+1/0)": {"r²SCAN": -1.51, "HSE06": -2.19, "DD-PBE0": -2.73, "HISS": -2.77, "HSE06, relaxed": -2.06}}, "those_levels_over_the_valence_edge_eV": {"(+2/0)": {"r²SCAN": -0.27, "HSE06": 0.63, "DD-PBE0": 1.26, "HISS": 1.09, "HSE06, relaxed": 0.62}, "(+2/+1)": {"r²SCAN": -0.55, "HSE06": 0.78, "DD-PBE0": 1.47, "HISS": 1.38, "HSE06, relaxed": 0.6}, "(+1/0)": {"r²SCAN": 0.01, "HSE06": 0.48, "DD-PBE0": 1.05, "HISS": 0.81, "HSE06, relaxed": 0.64}}, "correlation_energy_U,_the_second_electron's_level_less_the_first's_eV": {"r²SCAN": 0.56, "HSE06": -0.3, "DD-PBE0": -0.42, "HISS": -0.57, "HSE06, relaxed": 0.04}, "repeats": [{"method": "r²SCAN in VASP 6.6.1, with its usual PAW potentials (In_d, Ga_d, Zn and O), at 600 eV and at the same k-point and structures. Where a filled level lies within 0.5 eV of the conduction edge, the lower of a singlet and a triplet is taken. A charged cell's PBEsol start warns of BRMIX, as it begins from neutral atoms. The gases, the alignment, the gap and the edge are VASP's own, the last two from a run at Γ alone.", "cell's_gap_eV": 1.49, "formation_energy_by_charge_eV": {"+2": 3.62}}], "notes": ["In r²SCAN the level (+2/0) is under the valence edge, so that charge's holes would rather be in the band.", "In r²SCAN the level (+2/+1) is under the valence edge, so that charge's holes would rather be in the band."], "note_on_the_runs": "A run of rough relaxations has up to four, with the time of all and the steps of the longest.", "run_times": ["rough r²SCAN relaxations of a search, in our DFT code, 31 runs (168 atoms): 115 to 3,719 s each on 4 vCPUs (AMD EPYC, Intel Xeon).", "relaxations with a learned potential, and not DFT (168 atoms): 6 s on one shared H100.", "r²SCAN relaxation and single point, in our DFT code, 5 runs (168 atoms): 193 to 1,710 s each on 8 vCPUs (AMD EPYC, Intel Xeon).", "single points in HSE06, DD-PBE0, HISS, with the search for lower states, in our DFT code, 2 runs (168 atoms): 42 to 157 s each on one H100.", "HSE06 relaxation and single point, in our DFT code, 3 runs (168 atoms): 26 to 75 s each on one H100.", "r²SCAN force constants by finite differences, in our DFT code, 2 runs (168 atoms): 506 to 542 s each on 8 vCPUs (AMD EPYC, Intel Xeon).", "rough r²SCAN relaxations of a search, in our DFT code (168 atoms): 57 s on 8 vCPUs (AMD EPYC).", "single points in HSE06, DD-PBE0, HISS, with the search for lower states, in our DFT code (168 atoms): 45 s on one H200.", "HSE06 relaxation and single point, in our DFT code (168 atoms): 27 s on one H200.", "single points in r²SCAN, HSE06, DD-PBE0, HISS, with the search for lower states, in our DFT code (168 atoms): 142 s on one H200.", "single points in HSE06, with the search for lower states, in our DFT code (168 atoms): 36 s on one H200."]}